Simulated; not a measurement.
{"material": "NiAl(110) on ZrSiO₄(100) (zircon structure)", "family": "metal films on ceramics with which they would react", "design": {"metal": "NiAl(110)", "substrate": "ZrSiO4(100)"}, "interface": "NiAl(110) on ZrSiO₄(100) (zircon structure)", "metal_structure": "caesium chloride", "model": "A clean film on a clean face, at 0 K. It is strained to a common cell with at least six of its atoms to a layer, and never to a smaller one or a multiple of that, even where the two lattices match, so it usually meets the face at many different sites. The work of adhesion is the work to part them, or twice the metal's surface energy if that is less. The contact angle follows from it by the Young–Dupré equation.", "method": "r²SCAN+rVV10 with PAW at 450 eV, in the DFT code. The learned potential PET-MAD searched for the face's reconstruction and the film's placing, and DFT relaxed the lowest that it found, with the ceramic's lower half held and the film's outer layers rigid. There is no dipole correction. Each material's crystal and surface energy, and an insulator's band edges, were calculated once beforehand, and aren't among this design's timed runs.", "check_against_measurements": {"summary": "This method failed its check. On 45 pairs that would react, changes in the work of adhesion were 1.3 J/m² from those of liquid drops, mostly read at second hand, where 0.45 was allowed and predicting none gives 0.94. Under half of the large changes had the right sign. The drops' works were divided by 0.78, for temperature. A real drop lies on the products of its reaction, while this film lies on the unreacted crystal. The angle was not scored, and the height and any barrier are unchecked.", "properties": {}}, "warnings": ["The film is perfectly ordered, and none of its elements is let gather at a face. Its contact angle is only formal."], "work_of_adhesion_J_per_m2": 0.84, "work_to_part_J_per_m2": 0.84, "work_to_part_before_sides_relax_J_per_m2": 1.5, "work_to_part_by_PET_MAD_J_per_m2": 0.58, "given_back_as_sides_relax_J_per_m2": {"film": 0.13, "ceramic": 0.53}, "contact_angle_degrees": 126, "metal_surface_energy_J_per_m2": 2.0, "ceramic_surface_energy_mean_of_both_faces_J_per_m2": 1.28, "first_layer_above_highest_ceramic_atom_angstrom": 1.88, "first_layer_to_nearest_ceramic_atom": {"Al–O": {"least_angstrom": 1.86, "mean_angstrom": 2.63, "film_atoms": 7, "film_atoms_near_the_least": 3, "near_means_within_angstrom": 0.35}, "Al–Zr": {"least_angstrom": 3.32, "mean_angstrom": 3.53, "film_atoms": 7, "film_atoms_near_the_least": 4, "near_means_within_angstrom": 0.35}, "Al–Si": {"least_angstrom": 3.24, "mean_angstrom": 3.47, "film_atoms": 7, "film_atoms_near_the_least": 5, "near_means_within_angstrom": 0.35}, "Ni–O": {"least_angstrom": 2.32, "mean_angstrom": 2.81, "film_atoms": 7, "film_atoms_near_the_least": 2, "near_means_within_angstrom": 0.35}, "Ni–Zr": {"least_angstrom": 3.11, "mean_angstrom": 3.77, "film_atoms": 7, "film_atoms_near_the_least": 2, "near_means_within_angstrom": 0.35}, "Ni–Si": {"least_angstrom": 3.38, "mean_angstrom": 3.83, "film_atoms": 7, "film_atoms_near_the_least": 4, "near_means_within_angstrom": 0.35}}, "in_the_top_angstrom_of_a_cell_of_the_bare_face": "2 O", "area_angstrom2": 79.1, "film_principal_strains": [0.0402, -0.0596], "angle_as_laid_between_film_shortest_in_plane_bond_and_face_shortest_repeat_degrees": 33.5, "k_mesh": [3, 3, 1], "electron_barrier_with_HSE06_edges_eV": 1.8, "ceramic_HSE06_gap_on_its_mesh_eV": 6.51, "barrier_range_over_the_middle_atoms_eV": 0.39, "barrier_definition": "The bulk's HSE06 conduction edge, lined up on the electrostatic potential at the slab's middle atoms, less the slab's r²SCAN+rVV10 Fermi level. The range is the span of those atoms' line-ups. That span is between single sites of a thin, relaxed slab, and isn't the mean's error. In 173 test designs the innermost atoms alone moved the mean by at most about 0.25 eV.", "bulk_HSE06_and_r2SCAN_edges_seconds_on_16_CPUs": 24, "crystals": ["NiAl is indexed in Pm-3m, with a = 2.857 Å, as DFT relaxed it. It started from the Crystallography Open Database's entry 9008802, which PET-MAD relaxed first."], "structure_relaxed_by_PET_MAD": {"cell_angstrom": [[5.982, 6.607, 0.0], [-5.982, 6.607, 0.0], [0.0, 0.0, 28.048]], "elements": ["O", "O", "O", "O", "Zr", "Zr", "Si", "Si", "O", "O", "O", "O", "Zr", "Zr", "Si", "Si", "O", "O", "O", "O", "O", "O", "O", "O", "O", "O", "O", "O", "Zr", "Zr", "Si", "Si", "O", "O", "O", "O", "Zr", "Zr", "Si", "Si", "O", "O", "O", "O", "O", "O", "O", "O", "O", "O", "O", "O", "Zr", "Zr", "Si", "Si", "O", "O", "O", "O", "Zr", "Zr", "Si", "Si", "O", "O", "O", "O", "O", "O", "O", "O", "Al", "Al", "Al", "Al", "Al", "Al", "Al", "Ni", "Ni", "Ni", "Ni", "Ni", "Ni", "Ni", "Al", "Al", "Al", "Al", "Al", "Al", "Al", "Ni", "Ni", "Ni", "Ni", "Ni", "Ni", "Ni", "Al", "Al", "Al", "Al", "Al", "Al", "Al", "Ni", "Ni", "Ni", "Ni", "Ni", "Ni", "Ni", "Al", "Al", "Al", "Al", "Al", "Al", "Al", "Ni", "Ni", "Ni", "Ni", "Ni", "Ni", "Ni"], "positions_angstrom": [[-3.484, 8.258, 5.501], [2.499, 8.258, 5.501], [3.483, 4.954, 5.5], [-2.5, 4.954, 5.5], [-0.82, 11.561, 6.722], [-0.82, 4.954, 6.722], [-2.278, 8.258, 6.563], [3.704, 8.258, 6.563], [-1.14, 9.449, 6.546], [-1.14, 2.841, 6.546], [-1.139, 7.068, 6.547], [4.843, 7.068, 6.547], [0.819, 1.65, 6.723], [0.819, 8.258, 6.723], [2.278, 4.953, 6.563], [-3.704, 4.953, 6.563], [1.141, 6.144, 6.547], [-4.842, 6.144, 6.547], [1.14, 3.763, 6.546], [1.14, 10.371, 6.546], [-3.259, 8.258, 7.91], [2.723, 8.258, 7.91], [3.261, 4.954, 7.909], [-2.722, 4.954, 7.909], [-0.337, 11.562, 8.768], [-0.337, 4.955, 8.768], [0.336, 1.653, 8.768], [0.336, 8.26, 8.768], [-3.739, 8.259, 9.986], [2.243, 8.259, 9.986], [0.748, 4.956, 9.986], [0.748, 11.563, 9.986], [1.818, 6.174, 9.986], [-4.164, 6.174, 9.986], [1.818, 3.737, 9.986], [1.818, 10.345, 9.986], [3.739, 4.956, 9.986], [-2.244, 4.956, 9.986], [-0.748, 8.259, 9.986], [-0.748, 1.652, 9.986], [-1.819, 9.478, 9.986], [-1.819, 2.87, 9.986], [-1.819, 7.041, 9.986], [4.164, 7.041, 9.986], [-0.29, 11.585, 11.254], [-0.327, 4.963, 11.212], [0.289, 1.633, 11.255], [0.326, 8.254, 11.212], [-3.355, 8.237, 12.132], [2.676, 8.245, 12.082], [3.352, 4.985, 12.131], [-2.68, 4.977, 12.082], [-0.726, 11.551, 13.343], [-0.749, 4.976, 13.253], [-2.216, 8.3, 13.275], [3.716, 8.254, 13.321], [-1.116, 9.49, 13.204], [-1.194, 2.858, 13.327], [-1.169, 7.067, 13.264], [4.785, 7.029, 13.425], [0.723, 1.672, 13.342], [0.746, 8.247, 13.253], [2.214, 4.923, 13.275], [-3.719, 4.968, 13.321], [1.168, 6.157, 13.264], [-4.786, 6.194, 13.426], [1.113, 3.733, 13.203], [1.19, 10.365, 13.326], [-3.176, 8.532, 14.573], [2.571, 8.234, 14.474], [3.178, 4.701, 14.572], [-2.572, 4.993, 14.471], [0.375, 17.476, 16.386], [-1.222, 13.69, 16.428], [2.983, 16.528, 15.932], [-2.158, 18.432, 16.264], [-3.831, 14.635, 16.266], [-4.772, 19.374, 16.428], [-0.384, 22.196, 16.383], [2.591, 18.869, 16.544], [0.774, 15.122, 16.515], [-0.786, 11.334, 16.513], [-0.004, 19.837, 16.401], [-1.68, 16.05, 16.625], [-2.603, 20.801, 16.541], [-4.312, 17.015, 16.625], [1.263, 19.342, 18.445], [-0.421, 15.597, 18.529], [3.851, 18.431, 18.494], [-1.274, 20.33, 18.445], [-2.997, 16.532, 18.51], [2.121, 14.633, 18.493], [-5.573, 17.468, 18.528], [1.738, 16.98, 18.364], [-0.005, 13.228, 18.542], [-1.75, 22.69, 18.36], [-0.865, 17.964, 18.48], [-2.591, 14.169, 18.433], [-3.402, 18.893, 18.434], [0.854, 21.707, 18.482], [0.423, 17.478, 20.528], [-1.286, 13.702, 20.528], [2.987, 16.534, 20.528], [-2.141, 18.422, 20.528], [-3.85, 14.646, 20.528], [-4.705, 19.366, 20.528], [-0.431, 22.198, 20.528], [2.56, 18.894, 20.528], [0.851, 15.118, 20.528], [-0.859, 11.343, 20.528], [-0.004, 19.838, 20.528], [-1.713, 16.062, 20.528], [-2.568, 20.782, 20.528], [-4.277, 17.006, 20.528], [1.278, 19.366, 22.548], [-0.431, 15.59, 22.548], [3.842, 18.422, 22.548], [-1.286, 20.31, 22.548], [-2.995, 16.534, 22.548], [2.132, 14.646, 22.548], [-5.559, 17.478, 22.548], [1.705, 17.006, 22.548], [-0.004, 13.23, 22.548], [-1.713, 22.669, 22.548], [-0.859, 17.95, 22.548], [-2.568, 14.174, 22.548], [-3.423, 18.894, 22.548], [0.85, 21.726, 22.548]]}, "structure_relaxed_by_DFT": {"cell_angstrom": [[5.982, 6.607, 0.0], [-5.982, 6.607, 0.0], [0.0, 0.0, 28.048]], "elements": ["O", "O", "O", "O", "Zr", "Zr", "Si", "Si", "O", "O", "O", "O", "Zr", "Zr", "Si", "Si", "O", "O", "O", "O", "O", "O", "O", "O", "O", "O", "O", "O", "Zr", "Zr", "Si", "Si", "O", "O", "O", "O", "Zr", "Zr", "Si", "Si", "O", "O", "O", "O", "O", "O", "O", "O", "O", "O", "O", "O", "Zr", "Zr", "Si", "Si", "O", "O", "O", "O", "Zr", "Zr", "Si", "Si", "O", "O", "O", "O", "O", "O", "O", "O", "Al", "Al", "Al", "Al", "Al", "Al", "Al", "Ni", "Ni", "Ni", "Ni", "Ni", "Ni", "Ni", "Al", "Al", "Al", "Al", "Al", "Al", "Al", "Ni", "Ni", "Ni", "Ni", "Ni", "Ni", "Ni", "Al", "Al", "Al", "Al", "Al", "Al", "Al", "Ni", "Ni", "Ni", "Ni", "Ni", "Ni", "Ni", "Al", "Al", "Al", "Al", "Al", "Al", "Al", "Ni", "Ni", "Ni", "Ni", "Ni", "Ni", "Ni"], "positions_angstrom": [[-3.484, 8.258, 5.501], [2.499, 8.258, 5.501], [3.483, 4.954, 5.5], [-2.5, 4.954, 5.5], [-0.82, 11.561, 6.722], [-0.82, 4.954, 6.722], [-2.278, 8.258, 6.563], [3.704, 8.258, 6.563], [-1.14, 9.449, 6.546], [-1.14, 2.841, 6.546], [-1.139, 7.068, 6.547], [4.843, 7.068, 6.547], [0.819, 1.65, 6.723], [0.819, 8.258, 6.723], [2.278, 4.953, 6.563], [-3.704, 4.953, 6.563], [1.141, 6.144, 6.547], [-4.842, 6.144, 6.547], [1.14, 3.763, 6.546], [1.14, 10.371, 6.546], [-3.259, 8.258, 7.91], [2.723, 8.258, 7.91], [3.261, 4.954, 7.909], [-2.722, 4.954, 7.909], [-0.337, 11.562, 8.768], [-0.337, 4.955, 8.768], [0.336, 1.653, 8.768], [0.336, 8.26, 8.768], [-3.739, 8.259, 9.986], [2.243, 8.259, 9.986], [0.748, 4.956, 9.986], [0.748, 11.563, 9.986], [1.818, 6.174, 9.986], [-4.164, 6.174, 9.986], [1.818, 3.737, 9.986], [1.818, 10.345, 9.986], [3.739, 4.956, 9.986], [-2.244, 4.956, 9.986], [-0.748, 8.259, 9.986], [-0.748, 1.652, 9.986], [-1.819, 9.478, 9.986], [-1.819, 2.87, 9.986], [-1.819, 7.041, 9.986], [4.164, 7.041, 9.986], [-0.306, 11.58, 11.224], [-0.34, 4.967, 11.187], [0.306, 1.636, 11.224], [0.34, 8.249, 11.187], [-3.346, 8.236, 12.09], [2.682, 8.251, 12.058], [3.346, 4.983, 12.09], [-2.683, 4.968, 12.058], [-0.742, 11.541, 13.369], [-0.754, 4.975, 13.246], [-2.215, 8.302, 13.242], [3.722, 8.252, 13.302], [-1.105, 9.481, 13.159], [-1.188, 2.858, 13.294], [-1.174, 7.059, 13.227], [4.786, 7.022, 13.396], [0.741, 1.68, 13.368], [0.753, 8.245, 13.246], [2.214, 4.919, 13.241], [-3.723, 4.969, 13.302], [1.173, 6.162, 13.226], [-4.788, 6.198, 13.396], [1.104, 3.739, 13.158], [1.187, 10.363, 13.295], [-3.205, 8.547, 14.513], [2.57, 8.232, 14.453], [3.204, 4.674, 14.512], [-2.571, 4.991, 14.453], [0.369, 17.48, 16.341], [-1.224, 13.671, 16.43], [2.987, 16.527, 15.941], [-2.163, 18.409, 16.253], [-3.826, 14.646, 16.253], [-4.766, 19.385, 16.428], [-0.375, 22.184, 16.34], [2.587, 18.88, 16.526], [0.75, 15.121, 16.47], [-0.757, 11.326, 16.471], [-0.003, 19.832, 16.368], [-1.673, 16.04, 16.61], [-2.595, 20.783, 16.523], [-4.316, 17.016, 16.61], [1.261, 19.345, 18.421], [-0.412, 15.596, 18.51], [3.855, 18.419, 18.455], [-1.268, 20.322, 18.42], [-2.994, 16.53, 18.481], [2.121, 14.641, 18.454], [-5.577, 17.464, 18.51], [1.746, 16.985, 18.302], [-0.003, 13.226, 18.521], [-1.754, 22.681, 18.3], [-0.863, 17.958, 18.443], [-2.59, 14.166, 18.411], [-3.399, 18.894, 18.41], [0.856, 21.71, 18.444], [0.425, 17.476, 20.492], [-1.284, 13.701, 20.492], [2.989, 16.532, 20.492], [-2.139, 18.42, 20.492], [-3.848, 14.645, 20.492], [-4.703, 19.364, 20.492], [-0.43, 22.196, 20.492], [2.561, 18.892, 20.492], [0.852, 15.117, 20.492], [-0.857, 11.341, 20.492], [-0.003, 19.836, 20.492], [-1.712, 16.061, 20.492], [-2.566, 20.78, 20.492], [-4.276, 17.004, 20.492], [1.279, 19.364, 22.512], [-0.43, 15.589, 22.512], [3.843, 18.42, 22.512], [-1.284, 20.308, 22.512], [-2.994, 16.532, 22.512], [2.134, 14.645, 22.512], [-5.558, 17.476, 22.512], [1.707, 17.004, 22.512], [-0.003, 13.229, 22.512], [-1.712, 22.668, 22.512], [-0.857, 17.948, 22.512], [-2.566, 14.173, 22.512], [-3.421, 18.892, 22.512], [0.852, 21.724, 22.512]]}, "notes_on_the_results": {"warnings": ["By PET-MAD's energies of known phases, these two would react, by 0.14 eV an atom. This is their contact before any new phase has grown."]}, "run_times": ["search of a film's placings with PET-MAD (128 atoms): 221 s on 16 vCPUs (AMD EPYC).", "r²SCAN+rVV10 relaxation of a slab, 5 runs (56 to 128 atoms): 37 to 409 s each on 16 vCPUs (Intel Xeon).", "r²SCAN+rVV10 levels of a slab (128 atoms): 80 s on 16 vCPUs (Intel Xeon)."]}